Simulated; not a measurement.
{"formula": "SrHf7O15", "space_group": "P-1", "property": "spin–orbit splittings at the band edges", "method": {"name": "r²SCAN with spin–orbit coupling", "program": "dft", "known_error": "In our tests on 11 semiconductors with no atom heavier than tellurium, r²SCAN's split-off energies were typically 5% under the measured ones (in Carrier and Wei, arXiv:cond-mat/0403409), while its gaps are usually too narrow, and its spin splittings have had only one test against measurement (Sakano et al., arXiv:1205.3005)."}, "notes": ["The bands, and so the gap, were made self-consistent with spin–orbit coupling, with no atom moved.", "The crystal has an inversion, which with time reversal keeps every level twofold, so no band's spins are split.", "Coordinates of k are in the reciprocal axes of the conventional cell.", "The remaining notes are on the crystal's structure and ground state.", "The gap in r²SCAN is typically 20 to 30% too narrow, by our tests."], "structure": {"cell": {"a": 7.337, "b": 7.368, "c": 10.238, "alpha": 88.3, "beta": 88.32, "gamma": 90}, "sites": [["Sr", "2i", 0.0049, 0.2524, 0.2426], ["Hf", "2i", 0.0056, 0.2465, 0.7448], ["Hf", "2i", 0.2413, 0.5227, 0.4876], ["Hf", "2i", 0.2432, 0.0137, 0.4957], ["Hf", "2i", 0.2645, 0.0207, 0.9953], ["Hf", "2i", 0.2731, 0.483, 1.0001], ["Hf", "2i", 0.4823, 0.2452, 0.74], ["Hf", "2i", 0.4968, 0.7276, 0.7321], ["O", "2i", 0.031, 0.4754, 0.6169], ["O", "2i", 0.0308, 0.9745, 0.3823], ["O", "2i", 0.0488, 0.9566, 0.116], ["O", "2i", 0.0694, 0.5532, 0.1176], ["O", "2i", 0.2355, 0.2649, 0.8747], ["O", "2i", 0.2523, 0.1951, 0.6407], ["O", "2i", 0.2574, 0.7077, 0.3325], ["O", "2i", 0.2688, 0.2857, 0.3898], ["O", "2i", 0.2709, 0.7731, 0.5978], ["O", "2i", 0.2862, 0.7535, 0.8891], ["O", "2i", 0.3035, 0.2385, 0.1178], ["O", "2i", 0.4536, 0.491, 0.6258], ["O", "2i", 0.462, 0.0048, 0.3604], ["O", "2i", 0.4667, 0.9183, 0.1052], ["O", "2i", 0.476, 0.5317, 0.1283]], "relaxed_in": "r²SCAN", "starting_structure": "a calculated one from the Open Quantum Materials Database"}, "values": {"r²SCAN_gap_without_the_coupling_eV": 4.75, "r²SCAN_gap_with_the_coupling_eV": 4.73, "valence_top_at": "zone-boundary point k = (0.5, −0.5, 0)", "conduction_bottom_at": "near k = (0.42, 0.08, −0.25)", "valence_spin_splitting_meV": 0, "valence_spin_splitting_coefficient_α_eV_Å": 0, "conduction_spin_splitting_meV": 0, "conduction_spin_splitting_coefficient_α_eV_Å": 0}, "ground_state": {"method": "r²SCAN", "program": "dft", "energy_above_hull_meV_per_atom": 73, "magnetic_order": "none"}, "notes_on_the_results": {"notes": ["Without the coupling, neither edge is a threefold level that lies clear of the other bands, so no split-off energy is given."]}, "run_times": {"this_property": ["r²SCAN+SOC single point with band energies (46 atoms, 18 k-points, with a search for the band edges over many further k-points): 1.8 min on 16 vCPUs (Intel Xeon)."]}}